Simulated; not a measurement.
{"formula": "Cs3Ag2HP4O14", "space_group": "P-1", "property": "refractive index and optical absorption", "method": {"name": "r²SCAN by independent particles, moved to HSE06's gap, without excitons, local fields, phonons or spin–orbit coupling", "program": "dft", "known_error": "We have no test on magnets, and in our tests on 54 other crystals with direct gaps over 1.2 eV, it missed the refractive index measured below the gap by 3% on average."}, "notes": ["The onsets share the error of HSE06's gap. We have no test on such magnets, and in our tests on 44 magnetic insulators of 3d metals HSE06 missed the measured gap by 0.7 eV on average.", "The remaining notes are on the crystal's structure and ground state.", "r²SCAN can choose the wrong magnetic order, or give one to a crystal that really has none."], "caution": "Some of these results are doubtful; see the notes after them.", "structure": {"cell": {"a": 5.6, "b": 6.157, "c": 13.532, "alpha": 94.75, "beta": 99.8, "gamma": 115.43}, "sites": [["Cs", "1a", 0, 0, 0], ["Cs", "2i", 0.2048, 0.8458, 0.5773], ["Ag", "2i", 0.0125, 0.7343, 0.2715], ["H", "1e", 0.5, 0.5, 0], ["P", "2i", 0.4151, 0.4759, 0.3289], ["P", "2i", 0.442, 0.6899, 0.1476], ["O", "2i", 0.2537, 0.1477, 0.8129], ["O", "2i", 0.281, 0.6298, 0.3664], ["O", "2i", 0.2978, 0.2215, 0.3505], ["O", "2i", 0.2736, 0.3815, 0.632], ["O", "2i", 0.2793, 0.8243, 0.1699], ["O", "2i", 0.357, 0.4561, 0.2049], ["O", "2i", 0.366, 0.5814, 0.0345]], "relaxed_in": "r²SCAN", "starting_structure": "a calculated one from the Open Quantum Materials Database"}, "values": {"refractive_index_at_long_wavelengths": 1.81, "electronic_permittivity": 3.26, "refractive_index_at_589_nm": 2.18, "refractive_index_at_589_nm_by_polarisation": {"at 46° from b": 1.6, "at 31° from c": 1.72, "along a": 2.96}, "birefringence_at_long_wavelengths": 0.544, "birefringence_at_589_nm": 1.366, "abbe_number": null, "onset_of_direct_absorption_at_1_per_μm_eV": 2.41, "onset_above_band_gap_eV": 0.0, "onset_of_direct_absorption_at_10_per_μm_eV": 2.41, "direct_absorption_at_589_nm_per_μm": 0, "efficiency_of_an_ideal_solar_cell_0.5_μm_thick_by_direct_absorption_percent": 11.2}, "ground_state": {"method": "r²SCAN", "program": "dft", "energy_above_hull_meV_per_atom": 7, "magnetic_order": "antiferromagnetic"}, "notes_on_the_results": {"notes": ["Every transition is moved up by 1.47 eV, which makes the least direct gap 2.41 eV, as in HSE06. That is also its band gap.", "The transition across r²SCAN's least direct gap is weak: its Kane energy 2|p|²/m is 0.44 eV, as a mean over polarisations. Several states lie at each end, and the Kane energy is summed over those at one end. No transition at that point up to 3.0 eV higher has a mean Kane energy of 1 eV. But absorption is strong just above that gap, so the transition across the least direct gap doesn't describe the edge.", "Some polarisation reaches 1 per μm at 2.41 eV, and at 3.06 eV all of them do, a spread of 0.65 eV. The first polarisation lies along a and the last at 34° from b, 71° apart. In between, the strongest absorption falls back to 0.00 per μm, at 2.89 eV.", "Up to 9 eV, the mean ε₂, smoothed by 0.1 eV, has peaks of 6.6 at 2.5 eV, 1.5 at 3.9 eV, 0.21 at 5.7 eV and 0.97 at 6.6 eV.", "The mean index doesn't rise from 656 nm to 486, where it is 2.02 and 1.17, so it has no Abbe number.", "Sunlight (AM1.5G) offers 7.4 mA/cm² above the band gap of 2.41 eV, of which a film 500 nm thick on a mirror, with no reflection at its front, absorbs 5.8. With only the radiative loss of a perfect absorber with that gap, a film's efficiency would be 11.2%. That is as uncertain as the absorption near the edge.", "The shift exceeds the gap that it corrects, so the strength of the absorption near the edge is uncertain. Where that absorption is strong, the index is uncertain too, even at long wavelengths. In a magnet one shift for all transitions is crude, and those within an ion's own shell, which colour many such crystals, are missing. Local fields, which are strong in a molecule or a molecular ion, would lower the index most along its bonds, and can halve the birefringence.", "The remaining notes are on the crystal's structure and ground state.", "Without a U, the gap in r²SCAN of a compound with moments on an open d shell can be several times too narrow."]}, "run_times": {"this_property": ["HSE06 single point with band energies (48 atoms, 8 k-points, bands at 7 k-points, spin-polarised): 1.7 min on 32 vCPUs (Intel Xeon).", "r²SCAN single point with independent-particle optics (48 atoms, 64 k-points, 334 bands, k·p interpolation between the k-points, spin-polarised): 7.3 min on 16 vCPUs (Intel Xeon).", "r²SCAN single point with independent-particle optics (48 atoms, 64 k-points, 1 k-point for the optics, 64 empty bands, spin-polarised): 5.3 min on 16 vCPUs (Intel Xeon).", "Together these used 4.3 vCPU-hours."]}}